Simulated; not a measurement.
{"material": "amorphous SiO₂/largely crystalline HfO₂ with an oxide layer of U, at 10.9×10¹⁴ cations/cm²", "family": "thinner and thicker dipole layers between amorphous silica and largely crystalline hafnia", "design": {"dopant": "U", "codopant": null, "share": 50, "cations": 12}, "added_cations_1e14_per_cm2": {"U": 10.88}, "method": "Learned potentials made this structure. NEP89 quenched the two films, and PET-MAD relaxed them, and then, with every mass set to 25 u, melted the middle of the stack at 5000 K, held it at 3200 K for 4.5 ps, cooled it to 1400 K in 9 ps and then to 100 K, and relaxed it. r²SCAN at 500 eV (PAW, Γ point, dipole correction) then relaxed it for up to 12 steps, towards 0.12 eV/Å. Atoms tagged 0 stayed where the potentials put them, and those tagged 2 moved as one body. The undoped stacks' and crystalline oxides' values were calculated beforehand in the DFT code, with the same PAW files. A threshold shift is the vacuum step of a blank, which is the same stack with a layer of HfO₂, less this stack's. The blank's layer has as many cations as this one. What HSE06 adds to the blank is taken from a blank with eight. No cell was tested for whether bonds still join the silica to the hafnia.", "check_against_measurements": "At this dose the method failed its check. With La, Al and Y, mean shifts from the blank were 0.37 V off, where predicting no shift gives 0.29, though the three came out in the measured order. From the stack with no layer, which wasn't the check's zero, they were 0.20 V off. The measured values were interpolated or scaled from other doses, and the other elements and quantities are unchecked at this one. No measured shift was compared for U.", "limits": "There is no silicon channel, gate metal or fixed charge, and the layer was put at the interface by hand. The potentials have no explicit long-range electrostatics. PET-MAD's energies favour large dipoles more than r²SCAN's do, so it probably exaggerates differences between layers. The slab's free faces can set its gap. The melt's height is fixed by an assumed volume for each oxide, which the added thickness mostly repeats.", "note": "This is one small glass. Its step scatters from glass to glass by 0.6 to 1.2 V, depending on the layer, so only the mean of many is a prediction. A state's shares are as the DFT code divides it among the atoms, and another division would give other shares.", "zero_of_the_shifts": "The blank only adds HfO₂ to HfO₂, which should shift nothing, yet its vacuum step lies 0.41 ± 0.05 V from that of the stack with no layer, for an unknown cause. So the zero of these shifts is unsure by about that much, and those from the blank were mostly more negative than the measured ones. This layer's mean shift is negative from the blank and positive from the stack with no layer, so the calculation doesn't show which way it moves a threshold.", "threshold_shift_of_all_cells_V": {"mean": -0.301, "standard_error": 0.068, "cells": 117, "mean_from_the_stack_with_no_layer": 0.096}, "r2SCAN": {"vacuum_step_hafnia_less_silica_eV": -1.291, "slab_gap_eV": 1.734, "highest_filled_state_shares": {"O": 0.73, "Si": 0.0, "Hf": 0.0, "U": 0.27}, "lowest_empty_state_shares": {"O": 0.12, "Si": 0.0, "Hf": 0.01, "U": 0.87}, "threshold_shift_V": -0.274, "largest_force_left_eV_per_angstrom": 0.35, "dopants": {"U": {"effective_coordination_number": 3.96, "oxygen_bond_angstrom": 1.972, "share_of_its_oxygens_on_Si": 0.13, "share_of_its_oxygens_on_Hf": 0.33}}, "Si_O_Si_bridges": 44, "oxygens_on_one_Si": 8, "O_O_bonds": 0}, "structure_from_the_learned_potentials": {"cell_angstrom": [10.5, 10.5, 33.0], "elements": "O O O O O O Si O O O O O Si Si O O Si O O Si O O Si Si O O O Si O Si Si O O O O O Si O O O Si O O Si Si Si O Si Si Si Si Si O O Si Si O O O O O Si O O Si O O O O O O O Hf O Hf Hf O Hf Hf Hf O Hf O O O O O O O Hf Hf O Hf Hf O O O O Hf O O O Hf O O O O Hf O O O O O Hf O O O Hf Hf Hf O Hf O O O Hf Hf O O O O O O O O O O Hf Hf O O O Hf O O O O U O O O O O O O O U O U O U O O O U O O O U O O O O O O U O O O O O O O U U O O U O O U U", "tags": "110111010000111101000011111101010110011010100010111110011111100110000001211121212222122121212111212211212112111221112111122221221122122221211122111111111111111111111111111111111111111111111111", "positions_angstrom": [[1.806, 9.523, 23.273], [4.776, 2.35, 10.018], [5.738, 10.232, 6.576], [8.009, 7.848, 13.979], [1.228, 4.427, 12.548], [3.875, 4.804, 10.019], [6.43, 6.566, 7.805], [8.089, 2.99, 12.484], [1.25, 0.537, 7.69], [0.655, 1.933, 5.569], [3.642, 8.702, 7.015], [6.142, 5.999, 9.326], [8.987, 6.67, 14.684], [4.701, 6.205, 10.112], [10.077, 1.313, 9.331], [6.542, 8.937, 11.944], [0.728, 7.141, 8.206], [2.273, 1.674, 9.737], [9.621, 7.134, 5.659], [8.644, 1.46, 8.544], [10.139, 5.967, 7.963], [3.02, 0.403, 5.897], [5.779, 5.645, 12.553], [1.352, 1.168, 14.966], [7.42, 4.969, 18.288], [9.015, 0.659, 11.871], [0.962, 7.082, 12.189], [1.844, 2.938, 12.679], [0.461, 9.756, 5.464], [7.689, 7.848, 12.317], [0.999, 1.764, 8.726], [4.761, 6.594, 11.675], [2.16, 6.698, 7.553], [0.727, 7.588, 9.777], [6.459, 1.034, 11.894], [4.944, 6.432, 7.09], [1.363, 0.512, 6.073], [7.848, 2.135, 9.848], [0.199, 0.48, 14.003], [7.773, 0.113, 8.318], [3.813, 1.054, 9.872], [8.379, 9.39, 6.147], [4.148, 1.323, 16.551], [7.14, 9.61, 7.204], [4.124, 10.233, 6.954], [3.674, 7.267, 7.726], [5.642, 4.177, 11.833], [10.28, 2.947, 6.554], [0.79, 5.835, 13.182], [0.188, 8.113, 11.226], [0.05, 0.515, 12.346], [7.852, 1.755, 11.466], [3.292, 3.026, 11.994], [0.056, 8.493, 7.61], [9.87, 8.713, 6.158], [5.509, 10.244, 12.125], [1.619, 6.208, 14.503], [0.607, 9.644, 11.638], [5.506, 5.609, 14.114], [3.727, 7.001, 21.808], [2.109, 2.375, 14.177], [9.252, 5.818, 6.607], [8.962, 2.128, 7.092], [7.219, 6.306, 12.163], [4.398, 3.587, 10.977], [9.746, 4.379, 5.963], [3.961, 7.389, 9.321], [6.796, 8.162, 7.868], [7.65, 5.815, 7.012], [4.055, 0.388, 8.448], [0.745, 3.134, 7.87], [4.273, 10.466, 11.015], [5.279, 6.659, 26.006], [7.131, 2.359, 18.913], [5.282, 0.414, 22.142], [0.094, 3.065, 23.423], [5.278, 2.775, 27.479], [7.057, 8.234, 23.41], [3.528, 4.071, 27.109], [0.14, 7.833, 20.119], [1.779, 2.776, 27.482], [7.03, 9.322, 27.107], [0.029, 0.292, 25.721], [7.028, 2.822, 25.525], [2.441, 10.405, 14.978], [5.281, 8.028, 27.477], [5.278, 10.468, 27.531], [3.924, 9.257, 18.009], [3.526, 2.821, 25.524], [1.814, 5.62, 22.131], [3.529, 9.322, 27.107], [8.782, 6.908, 23.866], [7.026, 4.072, 27.109], [8.772, 0.469, 22.15], [9.259, 5.895, 19.966], [10.495, 1.603, 21.983], [3.529, 0.294, 25.717], [5.32, 4.182, 23.606], [8.776, 6.658, 26.007], [0.032, 8.072, 25.52], [7.385, 0.021, 17.71], [8.149, 0.343, 14.941], [0.029, 9.319, 27.108], [1.825, 6.978, 23.767], [3.53, 5.544, 25.72], [5.94, 6.692, 16.83], [7.023, 4.309, 21.633], [1.778, 6.658, 26.005], [8.794, 9.468, 23.619], [1.786, 1.707, 23.833], [1.529, 1.182, 19.903], [8.779, 8.027, 27.478], [8.778, 10.468, 27.536], [7.024, 3.032, 23.405], [3.735, 7.642, 15.368], [5.092, 5.203, 20.023], [0.029, 2.819, 25.527], [8.769, 5.576, 22.102], [10.493, 8.369, 23.446], [3.465, 3.026, 23.426], [5.641, 0.223, 20.0], [5.28, 1.408, 26.006], [3.53, 8.071, 25.522], [1.778, 5.217, 27.532], [5.278, 5.218, 27.534], [5.295, 5.6, 22.158], [1.778, 1.408, 26.009], [8.78, 2.777, 27.482], [5.26, 6.923, 23.862], [5.266, 1.656, 23.863], [8.775, 5.217, 27.535], [7.027, 5.544, 25.719], [4.262, 2.446, 19.307], [7.032, 8.072, 25.521], [1.778, 8.026, 27.476], [7.031, 0.296, 25.719], [1.779, 10.467, 27.534], [3.585, 8.302, 23.336], [0.028, 4.072, 27.111], [0.104, 4.485, 21.898], [3.184, 6.624, 17.834], [8.739, 4.181, 23.573], [8.78, 1.409, 26.01], [0.026, 5.544, 25.721], [8.383, 5.574, 15.727], [1.778, 4.214, 23.749], [4.833, 10.119, 13.584], [4.142, 9.637, 15.592], [9.988, 7.711, 15.436], [8.585, 8.406, 19.739], [7.086, 9.589, 21.793], [9.786, 3.307, 18.928], [9.059, 8.035, 11.455], [3.467, 4.459, 21.933], [3.252, 4.559, 15.782], [1.752, 8.743, 16.724], [1.774, 0.332, 21.545], [5.283, 9.443, 23.562], [8.197, 9.431, 16.076], [9.684, 5.777, 13.53], [3.552, 8.016, 19.473], [1.729, 9.068, 19.808], [1.738, 6.557, 20.267], [2.086, 3.758, 18.324], [8.294, 3.118, 14.63], [3.566, 1.592, 21.922], [7.043, 6.817, 21.981], [6.995, 1.622, 21.959], [9.123, 5.639, 17.959], [8.076, 8.004, 17.21], [0.894, 1.844, 11.946], [0.411, 5.291, 16.756], [8.729, 0.555, 20.055], [8.754, 1.677, 23.871], [1.178, 1.665, 16.505], [5.958, 3.63, 19.427], [5.948, 9.23, 15.9], [5.498, 7.944, 19.703], [5.009, 3.95, 17.475], [9.898, 10.408, 17.47], [8.791, 2.543, 16.656], [10.391, 9.515, 21.596], [6.551, 3.076, 14.976], [3.181, 2.644, 17.483], [1.412, 6.993, 16.442], [10.381, 7.009, 21.987], [10.059, 3.144, 14.409], [4.664, 5.688, 16.146], [3.674, 9.567, 21.522], [10.482, 7.256, 18.161], [7.104, 9.592, 19.561], [9.691, 1.608, 18.229]]}, "structure_after_r2SCAN": {"cell_angstrom": [10.5, 10.5, 33.0], "elements": "O O O O O O Si O O O O O Si Si O O Si O O Si O O Si Si O O O Si O Si Si O O O O O Si O O O Si O O Si Si Si O Si Si Si Si Si O O Si Si O O O O O Si O O Si O O O O O O O Hf O Hf Hf O Hf Hf Hf O Hf O O O O O O O Hf Hf O Hf Hf O O O O Hf O O O Hf O O O O Hf O O O O O Hf O O O Hf Hf Hf O Hf O O O Hf Hf O O O O O O O O O O Hf Hf O O O Hf O O O O U O O O O O O O O U O U O U O O O U O O O U O O O O O O U O O O O O O O U U O O U O O U U", "tags": "110111010000111101000011111101010110011010100010111110011111100110000001211121212222122121212111212211212112111221112111122221221122122221211122111111111111111111111111111111111111111111111111", "positions_angstrom": [[2.173, 9.374, 22.98], [4.786, 2.357, 9.982], [5.738, 10.232, 6.576], [8.128, 7.926, 13.864], [1.219, 4.468, 12.27], [3.852, 4.809, 10.002], [6.43, 6.566, 7.805], [8.02, 3.023, 12.444], [1.25, 0.537, 7.69], [0.655, 1.933, 5.569], [3.642, 8.702, 7.015], [6.142, 5.999, 9.326], [9.135, 6.763, 14.559], [4.693, 6.197, 10.074], [10.077, 1.299, 9.323], [6.598, 8.945, 11.837], [0.728, 7.141, 8.206], [2.278, 1.684, 9.728], [9.621, 7.134, 5.659], [8.644, 1.46, 8.544], [10.139, 5.967, 7.963], [3.02, 0.403, 5.897], [5.832, 5.698, 12.431], [1.402, 1.258, 14.884], [7.816, 5.087, 18.258], [9.007, 0.681, 11.869], [1.058, 7.196, 12.25], [1.821, 2.988, 12.548], [0.461, 9.756, 5.464], [7.756, 7.87, 12.207], [0.999, 1.764, 8.726], [4.783, 6.637, 11.618], [2.16, 6.698, 7.553], [0.787, 7.572, 9.78], [6.456, 1.039, 11.846], [4.944, 6.432, 7.09], [1.363, 0.512, 6.073], [7.852, 2.156, 9.832], [0.207, 0.524, 13.98], [7.773, 0.113, 8.318], [3.813, 1.065, 9.856], [8.379, 9.39, 6.147], [4.234, 1.087, 16.687], [7.14, 9.61, 7.204], [4.124, 10.233, 6.954], [3.674, 7.267, 7.726], [5.654, 4.213, 11.77], [10.28, 2.947, 6.554], [0.816, 5.812, 13.044], [0.265, 8.152, 11.204], [0.051, 0.553, 12.315], [7.844, 1.77, 11.438], [3.321, 3.014, 11.967], [0.056, 8.493, 7.61], [9.87, 8.713, 6.158], [5.542, 10.228, 12.04], [1.64, 5.893, 14.446], [0.632, 9.695, 11.608], [5.55, 5.753, 13.983], [4.057, 6.844, 21.6], [2.004, 2.519, 14.077], [9.252, 5.818, 6.607], [8.962, 2.128, 7.092], [7.28, 6.332, 12.053], [4.407, 3.592, 10.936], [9.746, 4.379, 5.963], [3.961, 7.389, 9.321], [6.796, 8.162, 7.868], [7.65, 5.815, 7.012], [4.055, 0.388, 8.448], [0.745, 3.134, 7.87], [4.277, 10.469, 10.993], [5.688, 6.537, 25.721], [7.595, 2.415, 18.84], [5.683, 0.273, 21.841], [0.497, 2.881, 23.125], [5.687, 2.653, 27.194], [7.462, 8.118, 23.124], [3.937, 3.949, 26.824], [0.44, 7.633, 19.805], [2.188, 2.654, 27.196], [7.439, 9.2, 26.822], [0.438, 0.17, 25.436], [7.438, 2.7, 25.24], [2.565, 10.586, 14.728], [5.69, 7.906, 27.192], [5.687, 10.346, 27.246], [4.175, 8.881, 17.943], [3.936, 2.699, 25.239], [2.213, 5.453, 21.928], [3.938, 9.2, 26.822], [9.216, 6.792, 23.566], [7.435, 3.95, 26.824], [9.176, 0.306, 21.849], [9.772, 5.745, 19.784], [10.929, 1.415, 21.638], [3.938, 0.172, 25.432], [5.736, 4.051, 23.366], [9.186, 6.536, 25.722], [0.441, 7.95, 25.236], [7.642, 0.225, 17.509], [7.982, 0.807, 14.799], [0.438, 9.197, 26.823], [2.23, 6.845, 23.528], [3.939, 5.422, 25.435], [5.961, 6.522, 16.692], [7.366, 4.183, 21.354], [2.187, 6.536, 25.72], [9.174, 9.349, 23.35], [2.178, 1.569, 23.554], [2.131, 1.038, 19.556], [9.188, 7.905, 27.193], [9.187, 10.346, 27.251], [7.426, 2.887, 23.118], [3.626, 7.676, 15.086], [5.388, 5.257, 19.809], [0.439, 2.697, 25.242], [9.202, 5.451, 21.817], [10.877, 8.228, 23.167], [3.873, 2.86, 23.146], [6.01, 0.031, 19.69], [5.689, 1.286, 25.721], [3.939, 7.949, 25.237], [2.187, 5.095, 27.247], [5.687, 5.096, 27.249], [5.688, 5.489, 21.954], [2.188, 1.286, 25.724], [9.189, 2.655, 27.197], [5.655, 6.816, 23.584], [5.668, 1.524, 23.558], [9.184, 5.095, 27.25], [7.436, 5.422, 25.434], [4.733, 2.361, 19.327], [7.441, 7.95, 25.236], [2.187, 7.904, 27.191], [7.44, 0.174, 25.434], [2.189, 10.345, 27.249], [3.965, 8.196, 23.094], [0.437, 3.95, 26.826], [0.532, 4.306, 21.639], [3.209, 6.451, 17.401], [9.136, 4.034, 23.261], [9.19, 1.287, 25.725], [0.435, 5.422, 25.436], [8.595, 5.659, 15.61], [2.183, 4.074, 23.486], [4.919, 10.058, 13.523], [4.125, 9.604, 15.457], [10.287, 7.738, 15.162], [8.92, 8.25, 19.414], [7.49, 9.446, 21.474], [10.227, 3.049, 18.927], [9.133, 8.052, 11.372], [3.887, 4.302, 21.69], [3.515, 4.124, 15.658], [1.996, 8.907, 16.555], [2.184, 0.128, 21.216], [5.693, 9.321, 23.274], [8.156, 9.73, 15.736], [9.712, 5.821, 13.363], [3.856, 7.651, 19.329], [2.072, 8.892, 19.648], [2.201, 6.407, 19.942], [2.501, 3.731, 18.504], [8.302, 3.361, 14.538], [3.934, 1.392, 21.664], [7.457, 6.672, 21.735], [7.404, 1.469, 21.672], [9.602, 5.124, 17.726], [8.175, 8.281, 16.817], [0.862, 1.879, 11.863], [0.659, 4.936, 16.775], [9.124, 0.364, 19.701], [9.195, 1.54, 23.555], [1.308, 1.721, 16.449], [6.346, 3.68, 19.254], [5.964, 9.29, 15.831], [5.834, 7.86, 19.588], [5.251, 3.814, 17.441], [9.99, 10.497, 16.853], [9.041, 3.03, 16.67], [10.716, 9.344, 21.31], [6.578, 3.541, 15.035], [3.396, 2.457, 17.682], [1.652, 7.109, 16.137], [10.879, 6.838, 21.725], [10.033, 3.191, 14.245], [4.808, 5.385, 15.973], [4.057, 9.398, 21.276], [10.767, 7.143, 17.829], [7.413, 9.375, 19.228], [9.804, 1.525, 17.966]]}, "run_times": ["melt and quench of 2 cells with the learned potential PET-MAD, 64 runs (192 atoms): 3,184 to 7,906 s each on 4 vCPUs (AMD EPYC, Intel Xeon).", "r²SCAN relaxation, 128 runs (192 atoms): 1,016 to 10,690 s each on 16 vCPUs (AMD EPYC, Intel Xeon).", "HSE06 single point, 4 runs (192 atoms): 844 to 1,442 s each on 16 vCPUs (AMD EPYC)."]}